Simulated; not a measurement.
{"formula": "Fe17O18", "space_group": "P-1", "property": "band gap", "method": {"name": "HSE06, without phonons or spin–orbit coupling", "program": "dft", "known_error": "In our tests on 44 magnetic insulators of 3d metals, HSE06 missed the measured gap, mostly an edge of absorption, by 0.7 eV on average, and was usually too wide."}, "notes": ["The remaining notes are on the crystal's structure and ground state.", "r²SCAN+U can choose the wrong magnetic order, or give one to a crystal that really has none."], "caution": "The crystal's structure or ground state is in some doubt; see the notes after the results.", "structure": {"cell": {"a": 6.785, "b": 8.057, "c": 8.14, "alpha": 110.88, "beta": 95.08, "gamma": 114.78}, "sites": [["Fe", "1a", 0, 0, 0], ["Fe", "2i", 0.0214, 0.3376, 0.336], ["Fe", "2i", 0.1691, 0.7287, 0.0562], ["Fe", "2i", 0.1808, 0.3973, 0.7178], ["Fe", "2i", 0.1785, 0.0604, 0.3962], ["Fe", "2i", 0.3317, 0.1078, 0.7823], ["Fe", "2i", 0.3343, 0.4488, 0.1171], ["Fe", "2i", 0.3365, 0.7698, 0.4476], ["Fe", "2i", 0.4984, 0.8208, 0.8255], ["O", "2i", 0.0688, 0.8533, 0.5094], ["O", "2i", 0.0878, 0.5505, 0.1999], ["O", "2i", 0.1061, 0.2118, 0.865], ["O", "2i", 0.2271, 0.2209, 0.2378], ["O", "2i", 0.2231, 0.5805, 0.5972], ["O", "2i", 0.2545, 0.907, 0.9201], ["O", "2i", 0.4036, 0.6273, 0.9602], ["O", "2i", 0.4132, 0.311, 0.6561], ["O", "2i", 0.4406, 0.9838, 0.3132]], "relaxed_in": "r²SCAN+U (U = 2.5 eV on Fe)", "starting_structure": "a calculated one from the Materials Project"}, "values": {"band_gap_eV": 1.92, "gap_type": null, "least_direct_gap_eV": null, "sizes_of_the_largest_moments_within_atomic_spheres_μB": {"Fe": 3.96, "O": 0.14}}, "ground_state": {"method": "r²SCAN+U", "program": "dft", "energy_above_hull_meV_per_atom": 32, "band_gap_eV": 1.42, "magnetic_order": "antiferromagnetic", "kind_of_order_is_decided_in_this_method": false}, "notes_on_the_results": {"notes": ["Whether the gap is direct is left open, since the calculated cell, of 70 atoms, is nearly 36 copies of a smaller one, whose bands it folds together.", "The remaining notes are on the crystal's structure and ground state.", "Started from a learned potential's guess instead, DFT relaxes the crystal into another form, with space group P-1 and 10.41 Å³ per atom, which is 6 meV per atom lower, and which the energy above the hull doesn't count.", "The lowest calculated mixture of competing phases rests on the fitted energy of Fe, with which that metal's compounds are usually off by 0.1 eV for each of its atoms, and seldom by over 0.3. Alloys and other metal-rich compounds of Fe are left out in r²SCAN+U, and one of them might lower the mixture."]}, "run_times": {"this_property": ["HSE06 single point with band energies (70 atoms, 6 k-points, bands at 2 k-points, spin-polarised): 3.0 min on 32 vCPUs (AMD EPYC)."]}}